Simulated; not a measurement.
{"formula": "Li4RhH6", "space_group": "R-3c", "property": "orbital make-up of the electronic states", "method": {"name": "r²SCAN, with Löwdin's projections of the states", "program": "our DFT code", "known_error": "In our tests on 61 crystals, our DFT code and VASP agreed within 0.05 eV on a centre and 1 point on a share nine times in ten, but another choice of orbitals often changes a share by 10 to 60% of itself, and typically moves a centre by 0.1 eV, or by 0.3 for an early metal's d and 0.7 for a metal's p."}, "notes": ["Our DFT code projects the states on free atoms' orbitals, made orthogonal by Löwdin's method, and our own script averages over energy, so counts and shares are approximate.", "A shell's centre is the mean energy of the middle 80% of its filled states, over all its element's atoms, and its marks are the means around their 10% and 90% points. Its count includes its share of the bonds, so a formally empty shell has one too.", "Energies are from the Fermi level, and states are counted down to −12 eV. A shell may have gaps between its marks, so its centre is a mean and needn't be a level. Weight in a distant band can pull a mark far out, and the centre too.", "Densities of states are of both spins, and are converged to about 5%, except beside narrow peaks and in dips. Those at the Fermi level are averaged over about 0.1 eV, so beside a steep edge they take in its tail.", "The rest of the states lies in shells that aren't named, such as most elements' outer s, or in no orbital, as between the atoms. Most metals' empty p shells aren't projected on, so their neighbours' counts and shares take in part of that weight."], "values": {"filled_shells": {"Rh 4d": {"electrons_per_atom": 8.5, "centre_eV": -4.71, "lower_mark_eV": -7.4, "upper_mark_eV": -3.5}, "H 1s": {"electrons_per_atom": 1.3, "centre_eV": -6.11, "lower_mark_eV": -8.4, "upper_mark_eV": -4.0}}, "states_at_the_fermi_level_per_eV_per_atom": 0.19, "mean_states_per_eV_per_atom_in_ranges_from_the_fermi_level": {"−1.5 to 0 eV": 0.06, "−0.3 to 0 eV": 0.17, "0 to 0.3 eV": 0.14, "0 to 1.5 eV": 0.15}, "shares_at_the_fermi_level_percent": {"H 1s": 35, "Rh 4d": 34, "the rest": 31}, "states_at_the_fermi_level_per_eV_per_atom_of_its_element": {"Rh 4d": 0.72, "H 1s": 0.12}}, "structure": {"cell": {"a": 8.118, "c": 9.945}, "sites": [["Li", "6a", 0, 0, 0.25], ["Li", "18e", 0.3792, 0, 0.25], ["Rh", "6b", 0, 0, 0], ["H", "36f", 0.042, 0.1877, 0.3997]], "relaxed_in": "r²SCAN", "starting_structure": "a calculated one from the Alexandria database"}, "ground_state": {"method": "r²SCAN", "program": "our DFT code", "energy_above_hull_meV_per_atom": 36, "magnetic_order": "none"}, "notes_on_the_results": {"notes": ["Within 1.5 eV of the Fermi level the density of states, per eV and atom and averaged over about 0.1 eV, is highest (0.25) at +1.20 eV. It stays above half of that from +0.93 to +1.48 eV. Unaveraged, it is under 0.002, as in a gap or a very light band, from about −3.88 to −0.98 eV.", "The remaining notes are on the crystal's structure and ground state.", "The ground state's Fermi level lies about 1.0 eV above a gap of about 2.9 eV, with 2 electrons between them for every 22 atoms."]}, "run_times": {"this_property": ["Our DFT code, r²SCAN single point with density of states (22 atoms, 6×6×6 k-mesh, 12×12×12 k-mesh for the density of states): 14 s on 16 vCPUs (Intel Xeon)."]}}